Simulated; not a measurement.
{"property": "XPS core-level shifts at a defect", "host": "α-Al₂O₃", "formula": "Al2O3", "space_group": "R-3c", "defect": "C on a site of Al next to C on a site of Al", "symbol": "C_Al–C_Al(-2)", "charge": -2, "series": ["Core-level shifts of C in α-Al₂O₃", "Core-level shifts of the host's atoms around a guest on a site of Al next to C on a site of Al in α-Al₂O₃"], "method": "Every value is calculated by DFT, and not measured, in the plane-wave PAW program VASP 6.6.1. The cell has 190 sites, on a lattice from r²SCAN in our DFT code, with one mean-value k-point, a cutoff of 410 eV and the PAW files Al_GW, C and O. The start is the lowest state of this charge in an earlier search of many sites, shapes and spins, in r²SCAN and HSE06. Its relaxation is in the meta-GGA r²SCAN, as a closed shell. That state's bonds, charges and core levels are used to choose at most three atoms, within 5.5 Å of the defect. On that structure, r²SCAN, the screened hybrid HSE06 and the GGA PBEsol give each one's binding energy as the difference of two total energies (ΔSCF), without and with a whole core hole. Its electron leaves the cell, the valence electrons relax, and the atoms and the other core electrons are held. The hole has no spin, and there is no spin–orbit coupling. Such an energy holds a constant of the PAW file, so only its shift is given, from a reference in the same supercell. Our own code aligns each cell with the perfect one by its far atoms' core levels, and takes out the potential of a charged defect's images, as Kumagai and Oba's point charges (Phys. Rev. B 89, 195205) in the crystal's calculated static permittivity. Bader charges are from critic2, with the smooth valence density summed in the whole density's basins, so they can differ from all-electron ones. The warm-ups start from neutral atoms' density, which in a charged cell draws a harmless warning from VASP's mixer (BRMIX).", "definitions": "A positive shift is to a higher binding energy. It's that between two peaks of one sample, with one Fermi level, in the limit of few defects. A defect that moves the Fermi level also moves all the peaks together, which isn't counted. A charged defect's own potential is counted, with no screening by free carriers or by a nearby defect of the other sign. The initial-state part is from the Kohn–Sham core level in the ground state, and the screening part is the rest, which is negative where the electrons screen the hole better than at the reference. The final state is the one that an SCF with a closed shell reached, and there are no satellites, widths or intensities. Few atoms lie beside a dilute defect, so a shift doesn't show that its peak could be seen. A small v is a vacancy.", "lab_check": "This method missed its lab check, whose mark was a mean miss of 25%. On 36 shifts of a host's atom with one or two known bonds changed, r²SCAN's mean miss was 0.63 eV, or 56% of the measured shifts' mean size (59% in HSE06 and 52% in PBEsol). Of the 34 that were measured at 0.3 eV or more, it gave 33 the right sign and 1 almost no shift, but it gave the smaller shift of Si–H in silicon the wrong sign. All are lines of O, C, Si, Ge or As, so no metal's line was checked, and none was measured at a lone defect in a bulk crystal. They are of the same bond at a surface, at an interface or in a film, where its strain, screening and charge differ. Our shift was too large in 13 of the 14 where our defect was charged (mostly O–H), and too small in 15 of the 22 where it was neutral. On 6 shifts between two forms of a guest, mostly in heavily doped or implanted samples, r²SCAN's mean miss was 2.55 eV (89%), with every sign right. Most of that miss is from two shifts in SiO₂ between forms of opposite charge, which it made about 2.5 times too large.", "known_error": "In our tests in r²SCAN, a cell about twice as large moved 35 shifts at 16 charged defects by a mean 0.02 eV (1.5% of their mean size) and at most 0.08, and 12 shifts at 6 neutral ones by a mean 0.04 eV (6%) and at most 0.15, at a deep defect in silicon. A cutoff of 600 eV with harder PAW files for the light elements moved 20 shifts by a mean 0.01 eV (0.7%). Like atoms' core levels in the perfect cells differ by up to 0.04 eV, and mostly by under 0.01, so a shift of under 0.1 eV means little. Searching 61 defects again, with three times the random moves, found a lower state at 7 of their 183 stable charges (4%).", "notes": ["In r²SCAN 0.27 electrons lie in Bader basins with no nucleus, in the vacancy or in bonds, and no atom's charge counts them."], "lines": [{"line": "C 1s", "atom": "C1", "which": "the defect's own C", "neighbours_in_r²SCAN": "1 C at 1.31 Å and 2 O at 1.32 to 1.42 Å", "Bader_charge_in_r²SCAN_e": 1.33, "against": "the line of C_Al(+1) in the same crystal", "note": "With the hole in the reference the lowest empty level lies only 0.16 eV in r²SCAN and 0.14 eV in PBEsol above the highest filled one, at this k-point. So some charge may have fallen towards that hole, or another final state may lie close by, and this shift is less sure.", "shift_eV": {"r²SCAN": -5.66, "HSE06": -6.01, "PBEsol": -5.25}, "agreement_between_methods": "The three methods agree on the sign. They span 0.76 eV, or 13% of their mean size.", "parts_in_r²SCAN_eV": {"initial_state": -5.52, "screening": -0.14}, "alignment_and_images_included_in_r²SCAN_eV": -1.06, "reference_sites_in_r²SCAN": [{"neighbours": "3 O at 1.30 Å", "Bader_charge_e": 2.31}]}, {"line": "O 1s", "atom": "O6", "which": "the O whose bonds the defect changes most, or one of several such, which is on or near a site of its own, 1.4 Å from the nearest part of the defect", "neighbours_in_r²SCAN": "1 C at 1.42 Å and 3 Al at 1.92 to 2.20 Å", "Bader_charge_in_r²SCAN_e": -1.43, "against": "the line of O in the perfect crystal", "shift_eV": {"r²SCAN": 1.09, "HSE06": 1.13, "PBEsol": 1.05}, "agreement_between_methods": "The three methods agree on the sign. They span 0.08 eV, or 7% of their mean size.", "parts_in_r²SCAN_eV": {"initial_state": 1.28, "screening": -0.19}, "alignment_and_images_included_in_r²SCAN_eV": -0.75, "reference_sites_in_r²SCAN": [{"neighbours": "4 Al at 1.86 to 1.97 Å", "Bader_charge_e": -1.67}]}, {"line": "O 1s", "atom": "O9", "which": "of the O at and around the defect, the one with the largest initial-state shift, which is on or near a site of its own, 2.0 Å from the nearest part of the defect", "neighbours_in_r²SCAN": "3 Al at 1.74 to 1.82 Å", "Bader_charge_in_r²SCAN_e": -1.64, "against": "the line of O in the perfect crystal", "shift_eV": {"r²SCAN": -2.07, "HSE06": -2.05, "PBEsol": -1.99}, "agreement_between_methods": "The three methods agree on the sign. They span 0.08 eV, or 4% of their mean size.", "parts_in_r²SCAN_eV": {"initial_state": -2.26, "screening": 0.19}, "alignment_and_images_included_in_r²SCAN_eV": -0.74, "reference_sites_in_r²SCAN": [{"neighbours": "4 Al at 1.86 to 1.97 Å", "Bader_charge_e": -1.67}]}], "structure_in_r²SCAN": {"shape": "One C lies between the sites, with 1 C at 1.31 Å and 2 O at 1.32 to 1.42 Å. One C lies between the sites, with 1 C at 1.31 Å and 2 O at 1.32 to 1.42 Å. A 6-fold site of Al is empty, 1.78 Å from the C and 1.25 Å from the C. A 6-fold site of Al is empty, 1.25 Å from the C and 1.79 Å from the C. The two empty sites are 2.79 Å apart. Those two atoms are 1.31 Å apart.", "largest_force_eV_per_Å": 0.02, "triplet_above_the_closed_shell_at_this_structure_and_k_point_eV": 3.76, "nearest_and_most_shifted_atoms": {"columns": "atom, x, y and z (Å from the defect's middle), Bader charge (e), and initial-state shift (eV; Al 2p, C 1s and O 1s) from its own site in the perfect crystal, or for one of the defect's own atoms from its reference", "rows": ["C1 -0.576 -0.269 0.151 +1.33 -5.52", "C2 0.576 0.269 -0.152 +1.24 -5.52", "O3 1.036 -0.042 -1.345 -1.45 +0.20", "O4 -1.036 0.043 1.345 -1.45 +0.21", "O5 -1.335 -1.019 -0.791 -1.43 +1.28", "O6 1.335 1.019 0.791 -1.43 +1.28", "O7 -1.042 -2.827 1.191 -1.63 -2.04", "O8 1.042 2.827 -1.190 -1.63 -2.04", "O9 1.838 -1.572 1.127 -1.64 -2.26", "O10 -1.838 1.572 -1.128 -1.64 -2.26", "O11 -0.772 2.656 1.231 -1.64 -1.65", "O12 0.772 -2.656 -1.231 -1.64 -1.65", "Al13 -0.148 1.375 2.379 +2.51 -0.53", "Al14 0.148 -1.375 -2.379 +2.51 -0.53", "Al15 -2.263 2.672 0.248 +2.51 -1.08", "Al16 2.263 -2.672 -0.248 +2.51 -1.08"]}, "references": {"C_Al(+1)": "One C lies 0.86 Å from a 6-fold site of Al, with 3 O at 1.30 Å."}, "primitive_cell_Å": ["-4.7596 0.0000 0.0000", "2.3798 -4.1219 0.0000", "-2.3798 1.3740 4.3321"], "supercell_matrix": [[-2, -3, -1], [0, 2, -1], [3, 0, -1]], "nearest_image_Å": 12.7}, "run_times": ["r²SCAN relaxation in VASP, with core levels and a triplet's single point, 2 runs (190 atoms): 694 to 1,183 s each on 16 vCPUs (AMD EPYC).", "r²SCAN relaxation of the perfect cell in VASP, with core levels and Bader charges (190 atoms): 284 s on 16 vCPUs (AMD EPYC).", "r²SCAN single point in VASP, and its Bader charges in critic2, 3 runs (190 atoms): 198 to 226 s each on 16 vCPUs (AMD EPYC, Intel Xeon).", "r²SCAN single points without a core hole and with each, in VASP, from a semilocal warm-up, 3 runs (190 atoms): 305 to 1,132 s each on 16 vCPUs (AMD EPYC).", "HSE06 single point without a core hole, in VASP, from a semilocal warm-up, 3 runs (190 atoms): 979 to 1,307 s each on 16 vCPUs (AMD EPYC).", "HSE06 single point with a core hole, in VASP, from a semilocal warm-up, 5 runs (190 atoms): 1,013 to 1,529 s each on 16 vCPUs (AMD EPYC).", "PBEsol single points without a core hole and with each, in VASP, from a semilocal warm-up, 3 runs (190 atoms): 150 to 467 s each on 16 vCPUs (AMD EPYC).", "PBEsol single point without a core hole, in VASP, from a semilocal warm-up (190 atoms): 63 s on 16 vCPUs (Intel Xeon)."]}